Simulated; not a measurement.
{"material": "amorphous Sb₅₀S₂₈Te₂₂", "family": "selector and phase-change alloys", "design": {"base": "Sb", "second": "S", "second_percent": 28, "third": "Te", "third_percent": 22, "fourth": null, "fourth_percent": 0}, "nominal_atomic_percent": {"S": 28.0, "Sb": 50.0, "Te": 22.0}, "method": "One cell of this glass, which learned potentials quenched from the melt and DFT then relaxed. One cell's values scatter about the glass's. The melts were cooled under a load, which was chosen to bring six trial glasses near their measured densities. So fast a quench leaves more disorder than a real glass has, and the composition may really crystallise or unmix. VASP then calculated the cells in r²SCAN+rVV10 at one k-point, without spin. A cell counts as relaxed if no force is over 0.15 eV/Å. A learned potential proposes how the ions follow a strain or a field, and directions in which it slides are pinned. That can leave one cell's modulus a fifth too high. The moduli are Voigt's averages, an upper bound. Neighbours are counted within 0.4 Å of the sum of their covalent radii but not across four-membered rings, and their means are over the atoms. The mean bond length averages each kind of bond's median. The formation energy is from the elements' crystals and molecules, whose runs had their own cutoff and k-meshes, with no correction. The electrons' responses are plain r²SCAN's. The spectrum is of independent electrons on a finer mesh, with the empty bands raised by HSE06's shift. Tauc's line is fitted where α is 100,000 to 400,000 per cm. The index is at 1550 nm, from that spectrum alone. The index leaves out the defects' absorption, below the Tauc gap or under 0.25 eV in r²SCAN. A nearly gapless cell's index can be a fifth from the others'.", "check_against_measurements": {"summary": "Against measurements on chalcogenide films and glasses, this method's mean error, and its root-mean-square error in a change, were: density 3% low and 4% (32 cases, and 1 with no value); Young's modulus 14% low and 20% (32 cases); index 7% high and 11% (18 cases); dielectric constant κ 4% high and 24% (8 cases, and 2 with no value); Tauc gap 22% low and 29% (27 cases). Over amorphous materials of all sorts, they were 1% high and 2% for 50 bond lengths, and 1% high and 13% for 53 coordination numbers. Between like materials the Tauc gap did no better than predicting no change. There were too few cases to judge dielectric constant κ. No formation energy or thermal conductivity was compared.", "properties": {"density": {"bar": "met", "least_change_taken_as_resolved": "10%"}, "Young's modulus": {"bar": "missed, with an error in a change of 20%, against a bar of 13% and 44% for predicting no change", "least_change_taken_as_resolved": "22%"}, "refractive index": {"bar": "missed, with an error in a change of 11%, against a bar of 3.5% and 22% for predicting no change", "least_change_taken_as_resolved": "13%"}, "mean bond length": {"bar": "missed, with an error in a change of 2.7% among films, against a bar of 2% and 22% for predicting no change", "least_change_taken_as_resolved": "4%"}, "mean coordination number": {"bar": "missed, with an error in a change of 13% (15% among films), against a bar of 10% and 69% for predicting no change", "least_change_taken_as_resolved": "17%"}}, "failed": {"Tauc gap, between like materials": "an error in a change of 29%, against a bar of 9% and 24% for predicting no change"}}, "atoms_in_the_cell": {"S": 28, "Sb": 50, "Te": 22}, "density_g_per_cm3": 5.212, "youngs_modulus_gpa": 23.355, "mean_coordination": 2.66, "mean_bond_length_angstrom": 2.727, "formation_energy_ev_per_atom": -0.071, "static_dielectric_constant": 36.946, "refractive_index": 4.999, "tauc_gap_ev": 0.468, "bulk_modulus_gpa": 19.456, "shear_modulus_gpa": 8.983, "electronic_dielectric_constant": 18.289, "hse06_gap_between_levels_at_gamma_ev": 0.785, "failures": [], "structure_from_the_learned_potential": {"cubic_cell_side_angstrom": 14.45, "positions_angstrom": {"S": [[8.941, 1.053, 5.263], [7.104, 6.031, 10.209], [10.424, 14.366, 8.364], [6.043, 3.258, 12.372], [10.383, 5.72, 9.677], [8.052, 9.674, 4.697], [14.324, 3.471, 9.147], [6.457, 10.701, 1.544], [3.014, 14.193, 0.428], [11.439, 3.068, 7.374], [5.266, 1.925, 6.677], [1.259, 9.891, 3.456], [6.778, 10.007, 10.541], [5.385, 0.162, 10.081], [10.807, 12.712, 3.799], [11.396, 1.75, 14.022], [13.692, 2.865, 2.12], [1.903, 13.607, 11.696], [6.128, 4.559, 3.775], [4.552, 11.653, 12.986], [5.715, 2.055, 1.083], [11.863, 8.665, 8.363], [3.724, 5.076, 1.357], [9.362, 2.52, 10.637], [9.983, 11.15, 9.299], [8.313, 8.273, 7.883], [2.37, 1.119, 8.79], [3.298, 2.174, 3.703]], "Sb": [[3.638, 8.882, 0.771], [11.658, 5.434, 13.868], [2.014, 10.607, 5.996], [5.2, 13.875, 13.743], [10.561, 3.045, 5.025], [2.36, 11.957, 1.459], [2.314, 13.444, 5.4], [3.28, 2.469, 1.28], [10.217, 0.209, 10.793], [6.25, 4.535, 1.29], [10.824, 11.749, 12.856], [4.725, 7.868, 10.455], [10.218, 9.096, 5.843], [5.889, 3.96, 10.019], [7.83, 12.165, 9.941], [3.722, 5.434, 3.996], [14.219, 8.248, 4.484], [0.509, 11.339, 13.625], [12.315, 7.869, 12.427], [4.757, 8.106, 3.494], [7.387, 7.2, 4.459], [8.27, 0.944, 7.602], [0.58, 8.942, 9.445], [12.995, 3.351, 11.256], [3.289, 1.112, 11.076], [4.794, 9.886, 5.801], [14.034, 8.764, 0.155], [4.427, 14.219, 7.831], [5.635, 1.488, 4.267], [13.372, 1.617, 7.798], [10.261, 0.997, 1.621], [13.096, 11.681, 3.635], [8.893, 10.002, 2.053], [8.447, 2.899, 12.913], [6.753, 10.464, 13.124], [8.55, 5.769, 8.017], [9.853, 8.711, 9.856], [12.465, 1.237, 3.534], [12.424, 6.228, 8.392], [2.599, 4.17, 7.841], [10.503, 12.105, 6.191], [13.797, 1.382, 0.144], [0.883, 13.069, 9.521], [2.504, 9.496, 11.459], [8.34, 7.154, 1.751], [10.975, 6.034, 2.261], [3.768, 7.963, 7.682], [14.169, 6.513, 10.726], [6.905, 13.123, 1.569], [13.648, 4.788, 5.279]], "Te": [[13.291, 11.835, 6.528], [9.74, 9.318, 13.741], [0.316, 6.004, 2.904], [4.998, 5.568, 6.864], [0.724, 13.78, 3.014], [1.105, 6.417, 6.86], [0.667, 3.395, 13.077], [3.145, 11.374, 8.867], [13.019, 0.433, 11.148], [1.806, 7.379, 13.526], [0.713, 2.437, 5.696], [8.514, 13.353, 13.598], [7.085, 12.754, 7.205], [11.722, 8.964, 3.131], [3.324, 5.213, 10.588], [4.842, 13.129, 4.151], [5.676, 7.81, 13.627], [12.581, 12.389, 0.534], [9.027, 5.652, 12.962], [9.187, 3.585, 2.19], [10.263, 6.099, 5.503], [13.493, 11.064, 10.569]]}}, "structure_relaxed_by_dft": {"cubic_cell_side_angstrom": 14.613, "positions_angstrom": {"S": [[9.019, 1.054, 5.414], [7.183, 5.839, 10.424], [10.469, 14.548, 8.503], [6.05, 3.156, 12.532], [10.407, 5.836, 9.818], [8.438, 9.757, 4.943], [0.017, 3.494, 9.333], [6.594, 10.913, 1.721], [3.167, 0.075, 0.238], [11.706, 3.203, 7.514], [5.352, 1.856, 6.713], [1.288, 10.111, 3.401], [6.651, 10.326, 10.852], [5.275, 0.033, 10.066], [11.218, 13.013, 3.467], [11.534, 1.714, 14.257], [13.682, 3.037, 2.292], [1.833, 13.775, 11.699], [6.244, 4.626, 3.918], [4.382, 11.77, 13.547], [5.8, 2.188, 1.086], [11.756, 8.873, 8.571], [3.934, 5.262, 1.444], [9.386, 2.663, 10.742], [9.912, 11.281, 9.465], [8.105, 8.257, 8.152], [2.307, 0.98, 8.616], [3.403, 2.125, 3.742]], "Sb": [[3.294, 8.49, 1.082], [11.616, 5.535, 14.101], [2.118, 10.764, 6.009], [5.327, 14.09, 13.971], [10.658, 3.016, 5.171], [2.895, 11.351, 1.011], [2.391, 13.57, 5.203], [3.362, 2.399, 1.277], [10.236, 0.347, 10.905], [6.352, 4.668, 1.406], [10.953, 11.837, 13.071], [4.835, 7.742, 10.578], [10.796, 9.464, 5.664], [5.886, 3.845, 10.173], [7.826, 12.361, 10.161], [3.913, 5.605, 4.031], [14.473, 8.405, 4.406], [0.681, 11.2, 13.594], [12.271, 7.987, 12.639], [5.038, 8.314, 3.611], [7.688, 7.302, 4.737], [8.293, 0.88, 7.737], [0.504, 8.998, 9.566], [13.193, 3.517, 11.365], [3.156, 1.085, 10.903], [4.896, 9.897, 6.026], [14.268, 8.693, 0.016], [4.442, 14.278, 7.742], [5.739, 1.49, 4.298], [13.583, 1.703, 7.951], [10.359, 1.163, 1.736], [13.533, 11.874, 3.397], [9.014, 10.16, 2.213], [8.462, 2.922, 13.039], [6.736, 10.576, 13.493], [8.524, 5.826, 8.174], [9.694, 8.842, 9.978], [12.587, 1.176, 3.594], [12.329, 6.453, 8.434], [2.55, 4.195, 7.808], [10.812, 12.452, 5.844], [13.921, 1.56, 0.358], [0.757, 13.133, 9.557], [2.544, 9.32, 11.55], [8.458, 7.304, 1.977], [11.109, 6.143, 2.358], [3.792, 7.898, 7.8], [14.082, 6.639, 10.913], [7.045, 13.345, 1.658], [13.884, 4.87, 5.163]], "Te": [[13.588, 12.071, 6.377], [9.687, 9.491, 14.029], [0.509, 6.169, 2.881], [5.057, 5.535, 6.984], [0.916, 13.866, 2.827], [1.077, 6.478, 6.885], [0.597, 3.498, 13.315], [2.992, 11.499, 8.844], [13.039, 0.584, 11.205], [1.678, 7.198, 13.301], [0.824, 2.594, 5.804], [8.761, 13.483, 13.855], [7.141, 12.823, 7.368], [12.014, 9.065, 2.916], [3.386, 5.27, 10.726], [5.001, 13.272, 4.103], [5.538, 8.004, 14.006], [13.048, 12.541, 0.287], [8.935, 5.695, 13.298], [9.294, 3.716, 2.363], [10.44, 6.281, 5.782], [13.553, 11.133, 10.678]]}}, "run_times": ["melt and quench on a learned NEP in LAMMPS, and an anneal on PET-MAD-S 1.6, 6 runs (100 atoms): 879 to 1,109 s each on 4 vCPUs (AMD EPYC).", "r²SCAN+rVV10 relaxation in VASP, 6 runs (100 atoms): 1,063 to 1,479 s each on 16 vCPUs (AMD EPYC, Intel Xeon).", "r²SCAN response to a field in VASP, with no result, 2 runs: 6,597 to 9,078 s each on 16 vCPUs (AMD EPYC).", "r²SCAN+rVV10 elastic constants in VASP, 6 runs (100 atoms): 1,100 to 3,497 s each on 16 vCPUs (AMD EPYC, Intel Xeon).", "HSE06 levels in VASP, 4 runs (100 atoms): 159 to 225 s each on 16 vCPUs (AMD EPYC, Intel Xeon).", "r²SCAN optical spectrum in VASP, 4 runs (100 atoms): 508 to 716 s each on 16 vCPUs (AMD EPYC, Intel Xeon).", "r²SCAN response to a field in VASP, 2 runs (100 atoms): 4,862 to 5,898 s each on 16 vCPUs (AMD EPYC, Intel Xeon).", "r²SCAN+rVV10 force constants in VASP, 2 runs (100 atoms): 653 to 887 s each on 16 vCPUs (AMD EPYC)."]}